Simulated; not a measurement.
{"formula": "FeAsO4", "space_group": "P-1", "property": "magnetic ground state among collinear orders", "method": {"name": "r²SCAN+U (U = 2.5 eV on Fe)", "program": "dft", "known_error": "On oxides and halides with a U in our tests, it told rightly whether a magnet has a net moment or is an antiferromagnet in 158 of 184, missed measured ordered moments by 0.3 μB on average, and gave an order to 10 of 11 that really have none. Its competing phases and elements may have used any of our builds. Put on one zero, their energies agreed within 0.13 meV per atom in nine of ten, but about one magnetic run in fifty ended in another state."}, "notes": ["The moments are spins alone, and a site's is that within a sphere whose radius is about 0.4 of its atom's shortest bond.", "A label such as O1 counts that element's sites, in the structure's order.", "In our tests on oxides, the gap in r²SCAN with a U missed measured ones by 0.5 eV on average, and was about as often too wide as too narrow."], "caution": "Some of these results are doubtful; see the notes after them.", "structure": {"cell": {"a": 5.308, "b": 5.394, "c": 6.503, "alpha": 72.18, "beta": 86.59, "gamma": 68.7}, "sites": [["Fe", "2i", 0.2066, 0.2616, 0.2009], ["As", "2i", 0.167, 0.1323, 0.725], ["O", "2i", 0.0834, 0.3593, 0.8774], ["O", "2i", 0.1087, 0.9446, 0.293], ["O", "2i", 0.2594, 0.2873, 0.4846], ["O", "2i", 0.4223, 0.844, 0.865]], "relaxed_in": "r²SCAN+U (U = 2.5 eV on Fe)", "starting_structure": "a guess, made by putting other elements into another crystal's structure, and relaxing or resizing it with learned potentials"}, "values": {"magnetic_order": "antiferromagnetic", "kind_of_order_is_decided_in_this_method": true, "net_moment_μB_per_formula_unit": 0.0, "site_moments_μB": {"Fe": [3.89, -3.89], "O1": [0.03, -0.03], "O2": [0.12, -0.12], "O3": [0.11, -0.11], "O4": [0.1, -0.1]}, "list_of_orders": [{"order": "the ground state's order (spins opposed in all of the Fe–Fe pairs at 3.27 Å, all at 4.60 Å, none at 4.66 Å and none at 4.88 Å)", "energy_meV_per_magnetic_atom": -25}, {"order": "spins opposed in all of the Fe–Fe pairs at 3.27 Å, none at 4.60 Å, none at 4.66 Å and none at 4.88 Å", "energy_meV_per_magnetic_atom": -25}, {"order": "spins opposed in all of the Fe–Fe pairs at 3.27 Å, all at 4.60 Å, none at 4.66 Å and all at 4.88 Å", "energy_meV_per_magnetic_atom": -23}, {"order": "spins opposed in all of the Fe–Fe pairs at 3.27 Å, none at 4.60 Å, all at 4.66 Å and none at 4.88 Å", "energy_meV_per_magnetic_atom": -19.4}, {"order": "parallel spins", "energy_meV_per_magnetic_atom": 0}]}, "ground_state": {"method": "r²SCAN+U", "program": "dft", "energy_above_hull_meV_per_atom": 0}, "notes_on_the_results": {"notes": ["By their coarse meshes of k-points, the list's energies can be several meV off.", "Spins are opposed in all of the Fe–Fe pairs at 3.27 Å and in all at 4.60 Å.", "This is the lowest state found from 17 collinear starts. The list's distances and energies, per Fe, are from rougher runs with fewer k-points, on the structure relaxed from parallel spins. With the two compared states relaxed and with the full k-points, this state lies 26 meV per Fe below parallel spins. The list leaves out further states, from −19.4 up."]}}